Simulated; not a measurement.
{"formula": "PbGdAgSe3", "space_group": "P2_1/m", "property": "magnetic ground state among collinear orders", "method": {"name": "r²SCAN+rVV10", "program": "dft", "known_error": "On compounds whose moments are Gd's in our tests, it told rightly whether a magnet has a net moment or is an antiferromagnet in 74 of 88, and gave a net moment to 14 of the 68 antiferromagnets. Its competing phases and elements may have used any of our builds. Put on one zero, their energies agreed within 0.13 meV per atom in nine of ten, but about one magnetic run in fifty ended in another state."}, "notes": ["The moments are spins alone, and a site's is that within a sphere whose radius is about 0.4 of its atom's shortest bond.", "The values with spin–orbit coupling rest on a further run, with no atom moved and the spins started along c. All the others leave it out.", "The gap in r²SCAN+rVV10 is typically 20 to 30% too narrow, by our tests.", "With spin–orbit coupling a gap in r²SCAN+rVV10 is usually too narrow, so it needn't be nearer the real one than the gap without."], "caution": "Some of these results are doubtful; see the notes after them.", "structure": {"cell": {"a": 7.782, "b": 4.147, "c": 9.956, "beta": 105.32}, "sites": [["Ag", "2e", 0.0899, 0.25, 0.0876], ["Pb", "2e", 0.2624, 0.25, 0.7987], ["Gd", "2e", 0.6987, 0.25, 0.6588], ["Se", "2e", 0.0466, 0.25, 0.3403], ["Se", "2e", 0.5684, 0.25, 0.36], ["Se", "2e", 0.7087, 0.25, 0.9569]], "relaxed_in": "r²SCAN+rVV10", "starting_structure": "a calculated one from the Open Quantum Materials Database"}, "values": {"magnetic_order": "antiferromagnetic", "kind_of_order_is_decided_in_this_method": true, "net_moment_μB_per_formula_unit": 0.0, "site_moments_μB": {"Gd": [6.99, -6.99]}, "with_spin_orbit": {"sizes_of_spin_moments_μB": {"Gd": 6.96}}, "without_it_on_the_same_k_points": {"sizes_of_spin_moments_μB": {"Gd": 6.99}}, "list_of_orders": [{"order": "spins opposed in none of the Gd–Gd pairs at 4.15 Å, all at 4.32 Å, none at 6.64 Å and all at 7.46 Å", "energy_meV_per_magnetic_atom": -1.3}, {"order": "spins opposed in none of the Gd–Gd pairs at 4.15 Å, all at 4.32 Å, none at 6.64 Å and none at 7.46 Å", "energy_meV_per_magnetic_atom": -1.3}, {"order": "spins opposed in none of the Gd–Gd pairs at 4.15 Å, all at 4.32 Å, all at 6.64 Å and none at 7.46 Å", "energy_meV_per_magnetic_atom": -1.2}, {"order": "the ground state's order (spins opposed in none of the Gd–Gd pairs at 4.15 Å, all at 4.32 Å, all at 6.64 Å and all at 7.46 Å)", "energy_meV_per_magnetic_atom": -1.2}, {"order": "spins opposed in all of the Gd–Gd pairs at 4.15 Å, half at 4.32 Å, half at 6.64 Å and half at 7.46 Å", "energy_meV_per_magnetic_atom": -1.1}, {"order": "parallel spins", "energy_meV_per_magnetic_atom": 0}]}, "ground_state": {"method": "r²SCAN+rVV10", "program": "dft", "energy_above_hull_meV_per_atom": 34}, "notes_on_the_results": {"notes": ["By their coarse meshes of k-points, the list's energies can be several meV off.", "Spins are parallel out to 4.15 Å, and opposed in all of the Gd–Gd pairs at 4.32 Å. The spins form alternating (001) layers, 3.0 to 6.6 Å apart.", "This is the lowest state found from nine collinear starts. The list's distances and energies, per Gd, are from rougher runs with fewer k-points, on the structure relaxed from parallel spins. With the full k-points, and relaxed only where that promised a gain, this state lies 1.3 meV per Gd below parallel spins. Relaxing this order promised next to no gain, so its structure is the one to which the parallel start relaxed. The order that is lowest in the list has no final run to set against this one, so the pattern of the opposed spins is in doubt. The list leaves out further states, from −0.2 up."]}}